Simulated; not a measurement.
{"formula": "K3CeY2S6", "space_group": "C2/m", "property": "band gap", "method": {"name": "HSE06, without phonons or spin–orbit coupling", "program": "dft", "known_error": "We have no test on such magnets, and in our tests on 44 magnetic insulators of 3d metals HSE06 missed the measured gap by 0.7 eV on average."}, "notes": ["Coordinates of k are in the reciprocal axes of the conventional cell.", "The remaining notes are on the crystal's structure and ground state.", "r²SCAN leaves the 4f electron of trivalent Ce at the Fermi level, which can make an insulator a metal. A partly filled 4f shell has several states in r²SCAN, and a calculation can end in one that is up to 0.1 eV per atom above the lowest.", "r²SCAN+rVV10 can choose the wrong magnetic order, or give one to a crystal that really has none."], "caution": "The crystal's structure or ground state is in some doubt; see the notes after the results.", "values": {"band_gap_eV": 2.94, "gap_type": "direct", "valence_top_at": "zone-boundary point k = (0, 1, 0)", "conduction_bottom_at": "zone-boundary point k = (0, 1, 0)", "least_direct_gap_eV": 2.94}, "structure": {"cell": {"a": 7.086, "b": 12.272, "c": 7.638, "beta": 108.04}, "sites": [["K", "2a", 0, 0, 0], ["K", "4g", 0, 0.3351, 0], ["Ce", "2d", 0, 0.5, 0.5], ["Y", "4h", 0, 0.1669, 0.5], ["S", "4i", 0.2258, 0, 0.706], ["S", "8j", 0.2403, 0.3286, 0.7064]], "relaxed_in": "r²SCAN+rVV10", "starting_structure": "a calculated one from the Alexandria database"}, "ground_state": {"method": "r²SCAN+rVV10", "program": "dft", "energy_above_hull_meV_per_atom": 4, "band_gap_eV": 0.76, "magnetic_order": "ferromagnetic", "kind_of_order_is_decided_in_this_method": false}, "notes_on_the_results": {"notes": ["Both edges belong to the majority spin.", "The remaining notes are on the crystal's structure and ground state.", "The magnetic order is undecided, since the lowest states are too close to rank with confidence. The spins lie 7.1 Å or more apart and hardly couple, so they would be paramagnetic at all but the lowest temperatures."]}, "run_times": {"this_property": ["HSE06 single point with band energies (12 atoms, 3×3×3 k-mesh, bands at 5 k-points, spin-polarised): 4.0 min on 16 vCPUs (Intel Xeon)."]}}